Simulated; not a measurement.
{"formula": "PaIBr", "space_group": "C2/m", "property": "magnetic ground state among collinear orders", "method": {"name": "r²SCAN+rVV10", "program": "dft", "known_error": "On compounds of Ce, Yb and the actinides in our tests, it told rightly whether a magnet has a net moment or is an antiferromagnet in 29 of 41, and gave moments to 30 of 43 that have no magnetic order. Its competing phases and elements may have used any of our builds. Put on one zero, their energies agreed within 0.13 meV per atom in nine of ten, but about one magnetic run in fifty ended in another state."}, "notes": ["The moments are spins alone, and a site's is that within a sphere whose radius is about 0.4 of its atom's shortest bond.", "The values with spin–orbit coupling rest on a further run, with no atom moved and the spins started along c. All the others leave it out.", "Few compounds of Pa have been made, so a missing competing phase is likelier than usual.", "A partly filled 5f shell has several states in r²SCAN, and a calculation can end in one that is up to 0.1 eV per atom above the lowest, with another gap and another ranking of the magnetic orders.", "The moments on protactinium are the spins alone, without the orbital moment, which opposes the spin and is usually as large or larger. The real moments on protactinium, and their order, may be quite different, or they may vanish.", "The fillings of the 5f orbitals in these states weren't compared, so some of the difference between them may not be a coupling of the spins.", "r²SCAN puts the filled 5f levels of protactinium too high and the empty ones too low, so the real gap may be much wider than r²SCAN's, as it was by 1.5 to 2 eV in our tests of three dioxides."], "caution": "Some of these results are doubtful; see the notes after them.", "values": {"magnetic_order": "antiferromagnetic", "kind_of_order_is_decided_in_this_method": true, "net_moment_μB_per_formula_unit": 0.0, "site_moments_μB": {"Pa": [1.1, -1.1]}, "with_spin_orbit": {"sizes_of_spin_moments_μB": {"Pa": 0.96}}, "without_it_on_the_same_k_points": {"sizes_of_spin_moments_μB": {"Pa": 1.1}}, "list_of_orders": [{"order": "the ground state's order (spins opposed in all of the Pa–Pa pairs at 3.63 Å, none at 3.73 Å and all at 7.78 Å)", "energy_meV_per_magnetic_atom": -16.9}, {"order": "spins opposed in all of the Pa–Pa pairs at 3.63 Å, none at 3.73 Å and none at 7.78 Å", "energy_meV_per_magnetic_atom": -16.9}, {"order": "spins opposed in none of the Pa–Pa pairs at 3.63 Å, all at 3.73 Å and all at 7.78 Å", "energy_meV_per_magnetic_atom": -5.5}, {"order": "spins opposed in none of the Pa–Pa pairs at 3.63 Å, all at 3.73 Å and none at 7.78 Å", "energy_meV_per_magnetic_atom": -5.4}, {"order": "parallel spins (0.8 μB on Pa)", "energy_meV_per_magnetic_atom": 0}]}, "structure": {"cell": {"a": 16.551, "b": 3.732, "c": 6.456, "beta": 110.54}, "sites": [["Pa", "4i", 0.25, 0, 0.2396], ["I", "4i", 0.3958, 0, 0.7147], ["Br", "4i", 0.1158, 0, 0.7949]], "relaxed_in": "r²SCAN+rVV10", "starting_structure": "a calculated one from the Alexandria database"}, "ground_state": {"method": "r²SCAN+rVV10", "program": "dft", "energy_above_hull_meV_per_atom": 66}, "notes_on_the_results": {"notes": ["By their coarse meshes of k-points, the list's energies can be several meV off.", "The crystal's relaxation began in space group P-1 with 6 atoms in the primitive cell, and ended within 0.03 Å of the higher symmetry of space group C2/m.", "Spins are opposed in all of the Pa–Pa pairs at 3.61 Å and in none at 3.73 Å. The spins form (001) layers 2.9 to 3.1 Å apart, two up and two down.", "This is the lowest state found from 18 collinear starts. The list's distances and energies, per Pa, are from rougher runs with fewer k-points, on the structure relaxed from parallel spins. With the two compared states relaxed and with the full k-points, this state lies 29 meV per Pa below parallel spins. The list leaves out further states, from +0.5 up."]}}